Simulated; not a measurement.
{"material": "amorphous SiO₂/largely crystalline HfO₂ with an oxide layer of 75% B and 25% Li", "family": "dipole layers between amorphous silica and largely crystalline hafnia", "design": {"dopant": "Li", "codopant": "B", "share": 75}, "added_cations_1e14_per_cm2": {"B": 5.44, "Li": 1.81}, "method": "Learned potentials made this structure. NEP89 quenched the two films, and PET-MAD relaxed them, and then, with every mass set to 25 u, melted the middle of the stack at 5000 K, held it at 3200 K for 4.5 ps, cooled it to 1400 K in 9 ps and then to 100 K, and relaxed it. r²SCAN at 500 eV (PAW, Γ point, dipole correction) then relaxed it for up to 12 steps, towards 0.12 eV/Å. Atoms tagged 0 stayed where the potentials put them, and those tagged 2 moved as one body. The undoped stacks' and crystalline oxides' values were calculated beforehand in the DFT code, with the same PAW files. A threshold shift is the vacuum step of a blank, which is the same stack with a layer of HfO₂, less this stack's.", "check_against_measurements": "This method missed its check: for six elements, differences between mean shifts were 0.32 V off, where 0.25 was allowed and predicting no change gives 0.44. That supports a large change's direction, and not its size. The other quantities are unchecked. No measured shift was compared for B. No measured shift was compared for Li.", "limits": "There is no silicon channel, gate metal or fixed charge, and the layer was put at the interface by hand. The potentials have no explicit long-range electrostatics. PET-MAD's energies favour large dipoles more than r²SCAN's do, so it probably exaggerates differences between layers. The slab's free faces can set its gap. The melt's height is fixed by an assumed volume for each oxide, which the added thickness mostly repeats.", "note": "This is one small glass. Its step scatters from glass to glass by 0.6 to 1.2 V, depending on the layer, so only the mean of many is a prediction. A state's shares are as the DFT code divides it among the atoms, and another division would give other shares.", "zero_of_the_shifts": "The blank only adds HfO₂ to HfO₂, which should shift nothing, yet its vacuum step lies 0.26 ± 0.05 V from that of the stack with no layer, for an unknown cause. So the zero of these shifts is unsure by about that much, and those from the blank were mostly more negative than the measured ones.", "threshold_shift_of_all_cells_V": {"mean": -0.619, "standard_error": 0.096, "cells": 128, "mean_from_the_stack_with_no_layer": -0.355}, "r2SCAN": {"vacuum_step_hafnia_less_silica_eV": -1.577, "slab_gap_eV": 4.382, "highest_filled_state_shares": {"Si": 0.0, "O": 0.94, "Hf": 0.04, "B": 0.01, "Li": 0.01}, "lowest_empty_state_shares": {"Si": 0.0, "O": 0.39, "Hf": 0.61, "B": 0.0, "Li": 0.0}, "threshold_shift_V": 0.181, "largest_force_left_eV_per_angstrom": 0.11, "dopants": {"B": {"effective_coordination_number": 2.98, "oxygen_bond_angstrom": 1.369, "share_of_its_oxygens_on_Si": 0.53, "share_of_its_oxygens_on_Hf": 0.41}, "Li": {"effective_coordination_number": 3.99, "oxygen_bond_angstrom": 2.037, "share_of_its_oxygens_on_Si": 0.11, "share_of_its_oxygens_on_Hf": 1.0}}, "Si_O_Si_bridges": 42, "oxygens_on_one_Si": 12, "O_O_bonds": 0}, "structure_from_the_learned_potentials": {"cell_angstrom": [10.5, 10.5, 28.0], "elements": "Si O O Si O O O O O O O O O O Si O O O O Si O Si O Si O O O Si O O Si O Si Si O O O O O Si O O Si Si Si Si Si O O O O O O Si Si O O O Si Si Si Si O O O O O O Si Si O O O O Hf O O Hf Hf O O Hf O O O O O Hf Hf O O Hf Hf O O Hf O O O O O Hf O O O Hf Hf Hf O O Hf O O O Hf O O O O O O O O Hf O Hf Hf Hf Hf O O O O O O O O Hf Hf Hf Hf O O O O B B O O B B O O Li B O O Li O O B O", "tags": "100111110011010010000000101011011001100100010100000110010011110011111001221221222221111112221121211121212221121212221122112211212111221212221111111111111111111111", "positions_angstrom": [[5.013, 5.606, 9.701], [6.033, 1.217, 6.188], [3.886, 8.082, 8.504], [1.091, 4.678, 12.576], [2.284, 9.917, 10.716], [10.029, 3.213, 15.466], [10.363, 10.325, 9.783], [6.148, 6.568, 10.324], [4.447, 2.524, 7.915], [1.002, 2.716, 5.152], [10.381, 3.856, 11.855], [4.685, 4.288, 10.682], [8.086, 0.843, 7.874], [1.269, 7.95, 9.51], [3.244, 1.565, 8.444], [6.092, 9.52, 7.72], [0.604, 6.212, 12.698], [9.304, 9.105, 7.923], [6.905, 5.936, 5.917], [1.547, 9.244, 5.755], [5.449, 5.414, 8.167], [9.769, 4.477, 8.384], [0.288, 3.91, 7.284], [2.596, 6.413, 5.878], [6.313, 9.831, 12.542], [10.462, 9.365, 5.476], [7.938, 10.106, 10.347], [6.982, 0.121, 6.89], [2.48, 4.506, 11.764], [3.43, 6.016, 10.068], [2.14, 1.703, 5.766], [8.215, 5.3, 11.376], [2.165, 8.626, 15.619], [4.805, 9.402, 8.691], [7.857, 9.764, 5.822], [8.981, 3.474, 9.458], [1.837, 7.943, 14.202], [8.753, 5.523, 7.694], [1.642, 5.239, 5.28], [3.634, 0.235, 10.864], [5.622, 3.816, 6.016], [9.032, 7.354, 5.859], [8.516, 5.862, 6.13], [7.747, 9.503, 11.883], [4.952, 2.414, 6.364], [0.889, 9.22, 10.443], [9.152, 8.893, 6.288], [4.192, 6.049, 5.859], [2.104, 0.169, 5.214], [2.278, 7.878, 5.173], [9.487, 4.816, 5.269], [3.239, 1.654, 10.079], [0.421, 8.672, 11.893], [5.515, 5.344, 6.531], [2.284, 7.912, 8.256], [4.91, 9.838, 10.265], [2.138, 6.531, 7.433], [2.01, 1.713, 7.402], [8.897, 10.279, 9.006], [0.546, 7.731, 13.198], [9.442, 4.495, 10.706], [7.139, 6.498, 11.612], [3.814, 0.082, 8.282], [1.738, 9.137, 7.359], [10.415, 5.327, 9.654], [9.375, 10.096, 15.415], [6.188, 6.316, 12.903], [3.894, 0.343, 12.443], [5.237, 0.235, 13.349], [0.465, 4.179, 5.694], [3.65, 2.209, 5.417], [4.977, 10.213, 14.857], [7.287, 10.086, 22.782], [2.039, 3.075, 22.8], [7.348, 8.518, 18.71], [2.039, 10.079, 22.787], [4.483, 6.572, 22.849], [2.23, 8.215, 18.73], [5.912, 3.075, 21.308], [9.727, 3.078, 22.846], [7.287, 3.082, 22.776], [0.666, 10.08, 21.316], [9.728, 6.582, 22.839], [6.474, 6.583, 19.02], [9.055, 8.021, 17.804], [0.86, 9.906, 19.14], [3.735, 4.853, 17.029], [4.82, 3.129, 17.224], [7.466, 4.689, 18.783], [2.039, 6.582, 22.798], [4.483, 3.07, 22.843], [0.669, 3.081, 21.325], [2.326, 4.839, 18.631], [8.176, 2.286, 16.937], [10.052, 4.829, 21.03], [4.746, 10.054, 16.836], [2.075, 8.327, 20.836], [0.947, 3.032, 19.249], [6.174, 10.129, 19.251], [3.385, 2.93, 18.689], [7.324, 8.329, 20.831], [7.839, 4.017, 15.672], [10.05, 8.331, 21.024], [0.999, 6.606, 19.182], [2.078, 4.832, 20.843], [8.582, 8.33, 22.413], [3.331, 1.322, 22.421], [7.324, 1.432, 18.657], [3.562, 6.719, 18.669], [7.325, 4.837, 20.827], [2.125, 1.278, 18.652], [4.482, 10.072, 22.846], [8.55, 10.36, 18.486], [9.728, 10.08, 22.839], [8.578, 1.33, 22.41], [7.322, 1.33, 20.824], [1.269, 4.087, 14.053], [5.968, 8.469, 17.212], [10.051, 1.333, 21.026], [4.795, 1.323, 21.024], [3.318, 10.04, 18.367], [7.769, 2.666, 14.135], [4.801, 4.826, 21.033], [3.331, 8.322, 22.422], [6.051, 3.163, 19.072], [4.994, 6.528, 17.069], [8.579, 4.829, 22.413], [10.059, 9.752, 17.36], [5.913, 10.076, 21.313], [0.95, 4.65, 17.303], [8.762, 10.04, 13.081], [1.097, 8.338, 16.865], [2.075, 1.334, 20.836], [4.799, 8.323, 21.031], [1.461, 1.935, 14.918], [7.288, 6.581, 22.792], [8.679, 3.056, 19.221], [0.669, 6.58, 21.321], [5.918, 6.576, 21.318], [3.334, 4.823, 22.426], [10.085, 3.157, 17.675], [6.278, 4.76, 17.119], [5.734, 1.237, 17.304], [7.599, 5.678, 14.682], [0.485, 1.246, 17.412], [3.438, 4.888, 10.899], [6.4, 6.193, 14.26], [3.198, 1.5, 16.558], [8.864, 4.916, 17.358], [2.244, 1.1, 15.627], [0.746, 3.115, 14.839], [5.849, 3.178, 15.306], [9.782, 8.143, 14.136], [8.932, 1.47, 15.108], [9.282, 9.429, 14.212], [5.427, 6.521, 15.146], [5.71, 1.773, 13.369], [10.237, 6.395, 17.575], [3.532, 8.181, 16.381], [2.116, 10.238, 15.413], [6.42, 2.501, 14.234], [7.933, 7.902, 11.716]]}, "structure_after_r2SCAN": {"cell_angstrom": [10.5, 10.5, 28.0], "elements": "Si O O Si O O O O O O O O O O Si O O O O Si O Si O Si O O O Si O O Si O Si Si O O O O O Si O O Si Si Si Si Si O O O O O O Si Si O O O Si Si Si Si O O O O O O Si Si O O O O Hf O O Hf Hf O O Hf O O O O O Hf Hf O O Hf Hf O O Hf O O O O O Hf O O O Hf Hf Hf O O Hf O O O Hf O O O O O O O O Hf O Hf Hf Hf Hf O O O O O O O O Hf Hf Hf Hf O O O O B B O O B B O O Li B O O Li O O B O", "tags": "100111110011010010000000101011011001100100010100000110010011110011111001221221222221111112221121211121212221121212221122112211212111221212221111111111111111111111", "positions_angstrom": [[5.134, 5.698, 9.697], [6.033, 1.217, 6.188], [3.886, 8.082, 8.504], [1.24, 4.844, 12.479], [2.35, 9.965, 10.691], [10.251, 3.289, 15.188], [10.432, 10.437, 9.674], [6.336, 6.662, 10.161], [4.447, 2.524, 7.915], [1.002, 2.716, 5.152], [10.51, 3.961, 11.868], [4.846, 4.378, 10.676], [8.086, 0.843, 7.874], [1.283, 7.994, 9.516], [3.244, 1.565, 8.444], [6.092, 9.52, 7.72], [0.76, 6.383, 12.498], [9.304, 9.105, 7.923], [6.905, 5.936, 5.917], [1.547, 9.244, 5.755], [5.449, 5.414, 8.167], [9.769, 4.477, 8.384], [0.288, 3.91, 7.284], [2.596, 6.413, 5.878], [6.378, 9.712, 12.466], [10.462, 9.365, 5.476], [8.007, 10.13, 10.304], [6.982, 0.121, 6.89], [2.599, 4.534, 11.676], [3.586, 6.133, 10.129], [2.14, 1.703, 5.766], [8.296, 5.309, 11.349], [2.397, 8.827, 15.368], [4.805, 9.402, 8.691], [7.857, 9.764, 5.822], [9.054, 3.462, 9.49], [2.048, 8.099, 13.975], [8.753, 5.523, 7.694], [1.642, 5.239, 5.28], [3.698, 0.283, 10.852], [5.622, 3.816, 6.016], [9.032, 7.354, 5.859], [8.516, 5.862, 6.13], [7.835, 9.5, 11.813], [4.952, 2.414, 6.364], [0.938, 9.332, 10.366], [9.152, 8.893, 6.288], [4.192, 6.049, 5.859], [2.104, 0.169, 5.214], [2.278, 7.878, 5.173], [9.487, 4.816, 5.269], [3.275, 1.695, 10.074], [0.429, 8.856, 11.818], [5.515, 5.344, 6.531], [2.284, 7.912, 8.256], [4.952, 9.867, 10.248], [2.138, 6.531, 7.433], [2.01, 1.713, 7.402], [8.939, 10.318, 8.962], [0.694, 7.878, 13.063], [9.536, 4.513, 10.705], [7.272, 6.554, 11.485], [3.814, 0.082, 8.282], [1.738, 9.137, 7.359], [10.453, 5.35, 9.617], [9.571, 10.285, 15.226], [6.21, 6.402, 12.685], [4.013, 0.414, 12.42], [5.402, 0.244, 13.246], [0.465, 4.179, 5.694], [3.65, 2.209, 5.417], [5.174, 10.322, 14.776], [7.517, 10.224, 22.452], [2.269, 3.213, 22.47], [7.605, 8.632, 18.398], [2.269, 10.217, 22.458], [4.712, 6.71, 22.519], [2.469, 8.348, 18.401], [6.141, 3.213, 20.978], [9.956, 3.217, 22.516], [7.516, 3.22, 22.446], [0.896, 10.218, 20.986], [9.958, 6.72, 22.51], [6.694, 6.699, 18.718], [9.3, 8.151, 17.518], [1.084, 10.044, 18.837], [3.946, 4.987, 16.759], [5.022, 3.257, 16.906], [7.692, 4.819, 18.458], [2.269, 6.72, 22.468], [4.712, 3.208, 22.514], [0.898, 3.219, 20.995], [2.538, 4.977, 18.319], [8.373, 2.456, 16.63], [10.282, 4.968, 20.7], [5.06, 10.164, 16.77], [2.305, 8.465, 20.506], [1.176, 3.193, 18.926], [6.332, 10.243, 18.853], [3.619, 3.072, 18.404], [7.553, 8.467, 20.501], [8.026, 4.184, 15.348], [10.28, 8.469, 20.694], [1.227, 6.745, 18.848], [2.308, 4.97, 20.513], [8.811, 8.468, 22.083], [3.561, 1.46, 22.091], [7.56, 1.594, 18.328], [3.801, 6.848, 18.413], [7.555, 4.975, 20.497], [2.359, 1.437, 18.349], [4.712, 10.21, 22.516], [8.756, 10.488, 18.231], [9.958, 10.218, 22.509], [8.808, 1.468, 22.08], [7.552, 1.468, 20.494], [1.48, 4.4, 13.996], [6.257, 8.529, 16.896], [10.28, 1.471, 20.696], [5.025, 1.461, 20.694], [3.554, 10.2, 18.183], [8.003, 2.856, 13.799], [5.03, 4.964, 20.703], [3.561, 8.46, 22.092], [6.28, 3.306, 18.768], [5.222, 6.64, 16.845], [8.808, 4.968, 22.083], [10.291, 9.915, 17.125], [6.143, 10.214, 20.984], [1.174, 4.786, 16.971], [8.818, 10.102, 12.991], [1.3, 8.517, 16.58], [2.305, 1.472, 20.506], [5.029, 8.462, 20.701], [1.788, 2.172, 14.642], [7.518, 6.719, 22.462], [8.914, 3.204, 18.909], [0.899, 6.718, 20.991], [6.147, 6.714, 20.988], [3.564, 4.961, 22.096], [10.309, 3.309, 17.357], [6.486, 4.879, 16.805], [5.981, 1.423, 17.002], [7.677, 5.877, 14.447], [0.712, 1.397, 17.122], [3.597, 4.967, 10.898], [6.443, 6.322, 14.034], [3.423, 1.628, 16.313], [9.077, 5.063, 17.022], [2.489, 1.264, 15.352], [1.006, 3.302, 14.637], [6.057, 3.288, 14.967], [9.966, 8.26, 14.062], [9.171, 1.636, 14.758], [9.429, 9.538, 14.088], [5.461, 6.638, 14.902], [6.045, 1.714, 13.13], [10.462, 6.539, 17.198], [3.716, 8.387, 16.226], [2.283, 10.422, 15.112], [6.669, 2.591, 13.926], [8.119, 7.914, 11.639]]}, "run_times": ["melt and quench of 2 cells with the learned potential PET-MAD, 64 runs (162 atoms): 2,270 to 5,914 s each on 4 vCPUs (AMD EPYC, Intel Xeon).", "r²SCAN relaxation, 128 runs (162 atoms): 100 to 643 s each on 16 vCPUs (AMD EPYC, Intel Xeon).", "HSE06 single point, 4 runs (162 atoms): 391 to 588 s each on 16 vCPUs (AMD EPYC)."]}